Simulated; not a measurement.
{"formula": "NdSbO4", "space_group": "P2_1/c", "property": "Bader charges", "method": {"name": "r²SCAN, with Bader's analysis of the density", "program": "our DFT code", "known_error": "In our tests on ten compounds of lanthanides with 4f in the core, our DFT code's charge on the lanthanide was 0.03 to 0.08 e higher than VASP's, and no other element's differed by more."}, "notes": ["Sites are numbered by element in the order of the structure's list, and are given only where an element's atoms differ by 0.05 e or more.", "A Bader charge is not an oxidation state: in a salt it's usually smaller, and in an alloy it also counts how the atoms share the space.", "Our own script averages the atoms' charges, and gives any maximum of the density on a bond between two like atoms of a non-metal or metalloid to those atoms.", "The values leave out spin–orbit coupling.", "The remaining notes are on the crystal's structure and ground state.", "Nd is calculated as trivalent, with its 4f electrons held in the core, so their moment and levels are left out. Its PAW file is pslibrary's, regenerated with an added f projector that was set by agreement with VASP.", "The gap in r²SCAN is usually too narrow, but the 4f levels that are left out, above all Pr's and Tb's, can really lie inside a wide gap, and make the real one narrower still.", "The ground state's values with spin–orbit coupling are our DFT code's without it, plus the changes that VASP finds in r²SCAN, since our DFT code can't add it with our PAW files that hold 4f electrons in the core."], "caution": "The crystal's structure or ground state is in some doubt; see the notes after the results.", "structure": {"cell": {"a": 7.678, "b": 5.52, "c": 7.675, "beta": 100.36}, "sites": [["Nd", "4e", 0.1508, 0.2258, 0.3994], ["Sb", "4e", 0.3365, 0.7317, 0.1987], ["O", "4e", 0.1203, 0.5237, 0.1735], ["O", "4e", 0.1729, 0.5032, 0.6298], ["O", "4e", 0.3325, 0.6417, 0.9452], ["O", "4e", 0.4398, 0.0886, 0.7968]], "relaxed_in": "r²SCAN", "starting_structure": "a calculated one from the Materials Project"}, "values": {"mean_charges_e": {"Nd": 2.27, "Sb": 3.08, "O": -1.34}, "charges_of_unlike_sites_e": {"O1": -1.36, "O2": -1.36, "O3": -1.33, "O4": -1.3}, "mean_basin_volumes_Å3": {"Nd": 16.3, "Sb": 9.1, "O": 13.6}}, "ground_state": {"method": "r²SCAN", "program": "our DFT code", "energy_above_hull_meV_per_atom": 0, "magnetic_order_without_4f_moments": "none"}, "notes_on_the_results": {"notes": ["The remaining notes are on the crystal's structure and ground state.", "Learned potentials relaxed some other structures of this formula and put them higher, and DFT didn't calculate them, so one may still be lower."]}, "run_times": {"this_property": ["Our DFT code, r²SCAN single point with Bader charges (24 atoms, 120 k-points): 19 s on 16 vCPUs (AMD EPYC)."]}}